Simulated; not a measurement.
{"formula": "Co2RhIr2", "space_group": "P-3m1", "property": "orbital make-up of the electronic states", "method": {"name": "r²SCAN, with Löwdin's projections of the states", "program": "our DFT code", "known_error": "In our tests on 61 crystals, our DFT code and VASP agreed within 0.05 eV on a centre and 1 point on a share nine times in ten, but another choice of orbitals often changes a share by 10 to 60% of itself, and typically moves a centre by 0.1 eV, or by 0.3 for an early metal's d and 0.7 for a metal's p."}, "notes": ["Our DFT code projects the states on free atoms' orbitals, made orthogonal by Löwdin's method, and our own script averages over energy, so counts and shares are approximate.", "A shell's centre is the mean energy of the middle 80% of its filled states, over all its element's atoms, and its marks are the means around their 10% and 90% points. Its count includes its share of the bonds, so a formally empty shell has one too.", "Energies are from the Fermi level, and states are counted down to −12 eV. A shell may have gaps between its marks, so its centre is a mean and needn't be a level. Weight in a distant band can pull a mark far out, and the centre too.", "Densities of states are of both spins, and are converged to about 5%, except beside narrow peaks and in dips. Those at the Fermi level are averaged over about 0.1 eV, so beside a steep edge they take in its tail.", "The rest of the states lies in shells that aren't named, such as most elements' outer s, or in no orbital, as between the atoms. Most metals' empty p shells aren't projected on, so their neighbours' counts and shares take in part of that weight.", "These states are calculated without spin–orbit coupling, which would split Ir 5d.", "The remaining notes are on the crystal's structure and ground state.", "r²SCAN puts the magnetic metals Cr, Fe and Co too low in energy beside many of their compounds, so one that has been made can seem unstable, most of all where that element is among its competing phases.", "r²SCAN can give a metal moments that are too large, or that the real one lacks, and can choose the wrong order."], "caution": "The crystal's structure or ground state is in some doubt; see the notes after the results.", "values": {"filled_shells": {"Co 3d": {"electrons_per_atom": 7.7, "centre_eV": -2.73, "lower_mark_eV": -4.9, "upper_mark_eV": -0.7}, "Rh 4d": {"electrons_per_atom": 8.1, "centre_eV": -3.26, "lower_mark_eV": -6.1, "upper_mark_eV": -0.7}, "Ir 5d": {"electrons_per_atom": 7.9, "centre_eV": -3.75, "lower_mark_eV": -6.5, "upper_mark_eV": -0.8}}, "states_at_the_fermi_level_per_eV_per_atom": 0.99, "mean_states_per_eV_per_atom_in_ranges_from_the_fermi_level": {"−1.5 to 0 eV": 1.17, "−0.3 to 0 eV": 1.03, "0 to 0.3 eV": 0.95, "0 to 1.5 eV": 1.07}, "shares_at_the_fermi_level_percent": {"Ir 5d": 40, "Co 3d": 27, "Rh 4d": 26, "the rest": 8}, "states_at_the_fermi_level_per_eV_per_atom_of_its_element": {"Co 3d": 0.67, "Rh 4d": 1.28, "Ir 5d": 0.98}}, "structure": {"cell": {"a": 2.662, "c": 10.546}, "sites": [["Co", "2d", "1/3", "2/3", 0.4109], ["Rh", "1a", 0, 0, 0], ["Ir", "2d", "1/3", "2/3", 0.7872]], "relaxed_in": "r²SCAN", "starting_structure": "a calculated one from the Alexandria database"}, "ground_state": {"method": "r²SCAN", "program": "our DFT code", "energy_above_hull_meV_per_atom": 45, "magnetic_order": "ferromagnetic", "kind_of_order_is_decided_in_this_method": false}, "notes_on_the_results": {"notes": ["Within 1.5 eV of the Fermi level the density of states, per eV and atom and averaged over about 0.1 eV, is highest (1.43) at the lower end of that range. Within 1.5 eV of the Fermi level it is lowest (0.70) at the upper end of that range.", "The remaining notes are on the crystal's structure and ground state.", "The magnetic order is undecided, since the lowest states are too close to rank with confidence."]}, "run_times": {"this_property": ["Our DFT code, r²SCAN single point with density of states, 2 runs (5 atoms, 5,488-point k-mesh for the density of states, spin-polarised): 22 s (900 k-points) and 51 s (2,645 k-points) on 16 vCPUs (AMD EPYC)."]}}